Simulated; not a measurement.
{"material": "amorphous SiO₂/largely crystalline HfO₂ with an oxide layer of 75% Al and 25% Gd", "family": "dipole layers between amorphous silica and largely crystalline hafnia", "design": {"dopant": "Al", "codopant": "Gd", "share": 25}, "added_cations_1e14_per_cm2": {"Al": 5.44, "Gd": 1.81}, "method": "Learned potentials made this structure. NEP89 quenched the two films, and PET-MAD relaxed them, and then, with every mass set to 25 u, melted the middle of the stack at 5000 K, held it at 3200 K for 4.5 ps, cooled it to 1400 K in 9 ps and then to 100 K, and relaxed it. r²SCAN in VASP at 420 eV (PAW, Γ point, dipole correction) then relaxed it for up to 12 steps, towards 0.12 eV/Å. Atoms tagged 0 stayed where the potentials put them, and those tagged 2 moved as one body. A threshold shift is the vacuum step of a blank, which is the same stack with a layer of HfO₂, less this stack's. The learned potential is poor for open 4f shells, so it melted Y in place of Gd, and only the DFT relaxation tells the two apart. There Gd is trivalent, with its 4f electrons held in the core, so their levels are left out of the gap. Our DFT code has no PAW file of Eu, Gd or Yb with 4f in the core, so VASP calculated these cells. The undoped ones are our DFT code's.", "check_against_measurements": "This method missed its check: for six elements, differences between mean shifts were 0.32 V off, where 0.25 was allowed and predicting no change gives 0.44. That supports a large change's direction, and not its size. The other quantities are unchecked. Measured with Al alone, in other stacks: +40 mV for each 10¹⁴/cm² (Suarez-Segovia et al., IEEE Electron Device Letters), and +0.12 V for 0.56 nm of its oxide (Zheng et al., IEEE Transactions on Electron Devices, 2022). Measured with Gd alone, in other stacks: about −0.35 V from a cap of unknown dose, though +0.11 V without the gate's silicon overlayer (Caraveo-Frescas et al., Applied Physics Letters, 2012).", "limits": "There is no silicon channel, gate metal or fixed charge, and the layer was put at the interface by hand. The potentials have no explicit long-range electrostatics. PET-MAD's energies favour large dipoles more than r²SCAN's do, so it probably exaggerates differences between layers. The slab's free faces can set its gap. The melt's height is fixed by an assumed volume for each oxide, which the added thickness mostly repeats.", "note": "This is one small glass. Its step scatters from glass to glass by 0.6 to 1.2 V, depending on the layer, so only the mean of many is a prediction. A state's shares are of its weight inside VASP's PAW spheres, and another division would give other shares.", "zero_of_the_shifts": "The blank only adds HfO₂ to HfO₂, which should shift nothing, yet its vacuum step lies 0.26 ± 0.05 V from that of the stack with no layer, for an unknown cause. So the zero of these shifts is unsure by about that much, and those from the blank were mostly more negative than the measured ones. This layer's mean shift is negative from the blank and positive from the stack with no layer, so the calculation doesn't show which way it moves a threshold.", "threshold_shift_of_all_cells_V": {"mean": -0.094, "standard_error": 0.076, "cells": 127, "mean_from_the_stack_with_no_layer": 0.171}, "r2SCAN": {"vacuum_step_hafnia_less_silica_eV": -1.608, "slab_gap_eV": 3.851, "highest_filled_state_shares": {"O": 0.94, "Si": 0.01, "Hf": 0.0, "Al": 0.0, "Gd": 0.05}, "lowest_empty_state_shares": {"O": 0.14, "Si": 0.0, "Hf": 0.86, "Al": 0.0, "Gd": 0.0}, "threshold_shift_V": -0.221, "largest_force_left_eV_per_angstrom": 0.193, "dopants": {"Al": {"effective_coordination_number": 4.48, "oxygen_bond_angstrom": 1.816, "share_of_its_oxygens_on_Si": 0.42, "share_of_its_oxygens_on_Hf": 0.62}, "Gd": {"effective_coordination_number": 5.38, "oxygen_bond_angstrom": 2.295, "share_of_its_oxygens_on_Si": 0.64, "share_of_its_oxygens_on_Hf": 0.27}}, "Si_O_Si_bridges": 40, "oxygens_on_one_Si": 16, "O_O_bonds": 0}, "structure_from_the_learned_potentials": {"cell_angstrom": [10.5, 10.5, 29.0], "elements": "O O Si O O Si O O O O Si Si O Si O O Si Si Si O Si O O O Si Si O O O O Si Si O O O O Si O O O O O Si O Si Si O Si O O O O Si O O O O O O O O Si O Si Si Si O O Si O O O O O Hf O O O O O O Hf Hf Hf Hf O Hf Hf O O O O O O O Hf O Hf O O O O O O Hf O Hf Hf O O Hf O Hf O O O O O Hf Hf Hf O O Hf O O O Hf O O O Hf Hf O O Hf O O O O Hf Hf O O O O O Al O O Al Gd O O O Al O Al O O Al Al Gd O", "tags": "10011100110111100111001010010100011010000001010000110001011001111111010121122121211112211111222221211221122211222122111111112222111221221211222211111111111111111111", "positions_angstrom": [[0.586, 5.62, 12.124], [4.109, 6.675, 7.59], [1.584, 4.051, 8.113], [1.945, 8.805, 13.933], [7.86, 5.912, 10.723], [1.475, 4.462, 11.344], [2.352, 7.379, 5.837], [8.678, 5.124, 7.73], [4.306, 1.784, 10.379], [8.984, 3.415, 9.858], [1.629, 8.667, 6.557], [8.847, 3.487, 14.158], [3.327, 0.753, 13.545], [1.479, 8.997, 9.706], [9.446, 9.186, 12.194], [1.655, 8.47, 8.183], [7.398, 9.168, 8.646], [4.775, 9.386, 15.551], [10.231, 10.391, 11.454], [4.714, 5.418, 14.023], [3.836, 0.393, 6.415], [2.869, 3.189, 7.645], [5.309, 5.528, 11.522], [0.127, 3.354, 7.949], [4.436, 4.74, 12.606], [7.943, 5.652, 6.366], [7.91, 9.407, 5.546], [1.191, 7.725, 10.601], [6.96, 10.434, 7.726], [2.719, 10.021, 10.012], [5.672, 6.67, 8.01], [6.789, 10.482, 6.105], [5.194, 10.15, 5.865], [0.154, 9.955, 9.938], [6.863, 9.062, 12.541], [5.534, 3.272, 6.771], [1.938, 10.377, 13.617], [0.074, 8.82, 6.069], [6.182, 8.06, 8.705], [6.534, 6.389, 6.678], [7.602, 4.289, 5.494], [2.514, 9.981, 6.163], [3.943, 3.288, 6.416], [5.226, 9.906, 10.321], [9.007, 8.393, 6.272], [6.557, 9.994, 11.284], [3.984, 0.674, 8.02], [2.973, 6.073, 6.584], [8.116, 2.613, 7.397], [3.692, 1.853, 5.661], [0.57, 3.12, 11.534], [1.716, 4.507, 9.726], [9.042, 3.619, 8.244], [3.614, 4.779, 5.761], [7.008, 1.477, 5.461], [5.001, 3.092, 12.697], [8.846, 6.849, 5.719], [2.903, 4.489, 12.151], [8.601, 3.304, 12.544], [8.65, 8.45, 7.87], [5.913, 5.393, 8.978], [4.052, 0.326, 9.638], [9.309, 1.198, 11.271], [9.493, 2.791, 11.287], [5.56, 2.326, 11.26], [6.505, 5.127, 10.466], [9.195, 6.993, 13.329], [6.417, 3.467, 10.544], [7.038, 2.917, 6.231], [7.724, 9.635, 10.146], [1.665, 5.462, 7.335], [6.442, 1.075, 11.8], [0.356, 5.974, 23.533], [7.162, 7.768, 14.909], [2.374, 4.046, 19.47], [7.997, 7.715, 21.524], [5.276, 0.72, 21.719], [3.262, 9.717, 16.031], [8.041, 2.463, 23.478], [4.115, 9.31, 19.811], [0.351, 2.474, 23.538], [4.79, 2.46, 17.786], [2.608, 7.902, 19.317], [10.352, 6.085, 17.338], [4.972, 5.808, 18.25], [0.349, 9.476, 23.539], [6.749, 4.214, 23.106], [8.072, 7.72, 19.495], [9.139, 9.473, 19.936], [3.849, 7.374, 17.702], [8.562, 0.164, 17.385], [6.647, 6.21, 19.354], [7.997, 4.212, 21.521], [8.041, 9.46, 23.484], [5.276, 4.219, 21.716], [1.499, 7.725, 23.11], [0.026, 0.722, 21.722], [2.158, 0.805, 19.472], [2.747, 7.731, 21.523], [3.848, 2.502, 19.815], [1.203, 2.482, 19.764], [7.997, 0.711, 21.526], [5.276, 7.722, 21.718], [6.101, 1.076, 18.717], [4.752, 1.823, 14.469], [0.024, 7.724, 21.723], [4.161, 2.47, 22.005], [6.747, 7.715, 23.109], [3.718, 4.216, 17.871], [5.683, 9.312, 16.918], [1.497, 0.724, 23.113], [8.046, 5.959, 23.479], [9.412, 2.469, 22.007], [6.291, 3.888, 18.286], [5.6, 2.468, 23.533], [2.792, 9.476, 23.483], [8.675, 2.475, 19.691], [0.98, 4.881, 18.332], [7.989, 4.376, 19.31], [7.714, 8.923, 16.511], [9.947, 0.688, 15.954], [0.991, 0.865, 17.452], [5.974, 5.75, 16.429], [7.998, 0.582, 19.336], [2.748, 4.222, 21.52], [2.797, 5.974, 23.474], [2.794, 2.477, 23.482], [9.414, 5.968, 22.007], [10.223, 4.255, 14.368], [8.76, 7.599, 17.536], [3.605, 5.96, 19.875], [9.41, 9.471, 22.01], [6.746, 0.714, 23.11], [3.648, 0.652, 18.017], [5.604, 5.968, 23.53], [4.164, 5.971, 22.001], [9.249, 5.981, 19.805], [0.026, 4.219, 21.722], [1.222, 7.518, 17.793], [1.486, 9.489, 19.651], [1.502, 4.222, 23.108], [4.16, 9.472, 22.009], [5.599, 9.467, 23.536], [2.747, 0.728, 21.527], [1.242, 0.578, 14.985], [6.796, 9.193, 19.03], [5.574, 0.06, 14.786], [2.438, 0.732, 16.447], [4.558, 7.9, 14.951], [5.911, 2.757, 16.044], [5.765, 6.59, 14.879], [9.673, 7.14, 11.156], [8.972, 9.58, 15.037], [3.499, 2.085, 15.988], [8.591, 4.697, 17.387], [7.007, 4.228, 16.411], [0.567, 6.414, 15.449], [5.204, 9.994, 18.584], [1.021, 0.272, 12.351], [7.604, 4.318, 14.758], [8.307, 8.551, 13.54], [10.433, 5.875, 13.843], [2.37, 7.668, 15.738], [9.028, 2.078, 14.999]]}, "structure_after_r2SCAN": {"cell_angstrom": [10.5, 10.5, 29.0], "elements": "O O Si O O Si O O O O Si Si O Si O O Si Si Si O Si O O O Si Si O O O O Si Si O O O O Si O O O O O Si O Si Si O Si O O O O Si O O O O O O O O Si O Si Si Si O O Si O O O O O Hf O O O O O O Hf Hf Hf Hf O Hf Hf O O O O O O O Hf O Hf O O O O O O Hf O Hf Hf O O Hf O Hf O O O O O Hf Hf Hf O O Hf O O O Hf O O O Hf Hf O O Hf O O O O Hf Hf O O O O O Al O O Al Gd O O O Al O Al O O Al Al Gd O", "tags": "10011100110111100111001010010100011010000001010000110001011001111111010121122121211112211111222221211221122211222122111111112222111221221211222211111111111111111111", "positions_angstrom": [[0.428, 5.58, 12.06], [4.109, 6.675, 7.59], [1.584, 4.051, 8.113], [1.675, 8.769, 13.686], [7.812, 5.893, 10.739], [1.345, 4.428, 11.309], [2.352, 7.379, 5.837], [8.678, 5.124, 7.73], [4.232, 1.787, 10.338], [8.922, 3.485, 9.839], [1.629, 8.667, 6.557], [8.571, 3.398, 14.058], [3.07, 0.739, 13.389], [1.452, 8.934, 9.713], [9.262, 9.209, 12.183], [1.655, 8.47, 8.183], [7.398, 9.168, 8.646], [4.495, 9.355, 15.278], [10.027, 10.345, 11.334], [4.494, 5.36, 13.95], [3.836, 0.393, 6.415], [2.869, 3.189, 7.645], [5.219, 5.483, 11.478], [0.127, 3.354, 7.949], [4.298, 4.7, 12.521], [7.943, 5.652, 6.366], [7.91, 9.407, 5.546], [1.302, 7.652, 10.628], [6.96, 10.434, 7.726], [2.548, 10.124, 9.974], [5.672, 6.67, 8.01], [6.789, 10.482, 6.105], [5.194, 10.15, 5.865], [-0.035, 9.665, 9.91], [6.667, 8.987, 12.487], [5.534, 3.272, 6.771], [1.686, 10.355, 13.434], [0.074, 8.82, 6.069], [6.182, 8.06, 8.705], [6.534, 6.389, 6.678], [7.602, 4.289, 5.494], [2.514, 9.981, 6.163], [3.943, 3.288, 6.416], [5.069, 9.86, 10.312], [9.007, 8.393, 6.272], [6.404, 9.952, 11.253], [3.984, 0.674, 8.02], [2.973, 6.073, 6.584], [8.116, 2.613, 7.397], [3.692, 1.853, 5.661], [0.442, 3.089, 11.512], [1.668, 4.486, 9.716], [9.042, 3.619, 8.244], [3.614, 4.779, 5.761], [7.008, 1.477, 5.461], [4.874, 3.065, 12.612], [8.846, 6.849, 5.719], [2.762, 4.44, 12.117], [8.418, 3.156, 12.45], [8.65, 8.45, 7.87], [5.913, 5.393, 8.978], [3.947, 0.33, 9.622], [9.189, 1.172, 11.0], [9.378, 2.75, 11.214], [5.496, 2.308, 11.207], [6.466, 5.103, 10.466], [9.007, 6.962, 13.195], [6.372, 3.441, 10.516], [7.038, 2.917, 6.231], [7.622, 9.642, 10.156], [1.665, 5.462, 7.335], [6.334, 1.036, 11.762], [-0.135, 5.878, 23.292], [6.934, 7.7, 14.801], [1.968, 3.96, 19.234], [7.505, 7.62, 21.283], [4.785, 0.624, 21.478], [2.982, 9.671, 15.765], [7.55, 2.368, 23.238], [3.725, 9.214, 19.573], [-0.14, 2.379, 23.297], [4.422, 2.382, 17.593], [2.218, 7.819, 19.081], [10.003, 6.072, 17.133], [4.581, 5.714, 18.051], [-0.142, 9.381, 23.298], [6.258, 4.119, 22.865], [7.65, 7.609, 19.278], [8.692, 9.372, 19.724], [3.504, 7.298, 17.49], [8.243, 0.13, 17.221], [6.236, 6.119, 19.154], [7.505, 4.117, 21.28], [7.55, 9.365, 23.244], [4.784, 4.124, 21.475], [1.007, 7.63, 22.869], [-0.465, 0.626, 21.481], [1.773, 0.714, 19.211], [2.255, 7.636, 21.282], [3.428, 2.398, 19.589], [0.809, 2.395, 19.457], [7.505, 0.616, 21.285], [4.784, 7.627, 21.477], [5.714, 0.98, 18.515], [4.479, 1.792, 14.306], [-0.467, 7.629, 21.482], [3.669, 2.375, 21.764], [6.256, 7.62, 22.868], [3.336, 4.126, 17.662], [5.359, 9.276, 16.666], [1.005, 0.629, 22.872], [7.554, 5.864, 23.238], [8.921, 2.374, 21.767], [5.898, 3.802, 18.112], [5.108, 2.372, 23.292], [2.301, 9.381, 23.243], [8.261, 2.384, 19.499], [0.595, 4.905, 18.197], [7.593, 4.287, 19.095], [7.396, 8.896, 16.383], [9.659, 0.604, 15.808], [0.699, 0.753, 17.247], [5.66, 5.704, 16.291], [7.588, 0.497, 19.129], [2.256, 4.127, 21.279], [2.306, 5.879, 23.233], [2.303, 2.382, 23.241], [8.923, 5.873, 21.766], [9.94, 4.177, 14.282], [8.424, 7.529, 17.365], [3.194, 5.874, 19.653], [8.919, 9.376, 21.77], [6.254, 0.619, 22.87], [3.302, 0.544, 17.793], [5.112, 5.873, 23.289], [3.673, 5.876, 21.761], [8.811, 5.895, 19.619], [-0.465, 4.124, 21.481], [0.867, 7.493, 17.55], [1.114, 9.401, 19.426], [1.01, 4.127, 22.867], [3.668, 9.376, 21.768], [5.108, 9.372, 23.296], [2.256, 0.633, 21.286], [0.935, 0.517, 14.79], [6.427, 9.092, 18.725], [5.313, 0.041, 14.554], [2.142, 0.657, 16.223], [4.316, 7.863, 14.69], [5.598, 2.695, 15.878], [5.526, 6.565, 14.744], [9.628, 7.206, 11.032], [8.715, 9.505, 14.94], [3.201, 2.019, 15.808], [8.226, 4.629, 17.204], [6.667, 4.171, 16.224], [0.269, 6.329, 15.289], [4.812, 9.9, 18.331], [0.832, 0.305, 12.152], [7.303, 4.245, 14.582], [8.108, 8.487, 13.456], [10.16, 5.775, 13.702], [2.089, 7.59, 15.478], [8.716, 1.998, 14.904]]}, "run_times": ["melt and quench of 2 cells with the learned potential PET-MAD, 64 runs (164 atoms): 2,095 to 5,584 s each on 4 vCPUs (AMD EPYC, Intel Xeon).", "r²SCAN relaxation in VASP, 128 runs (164 atoms): 663 to 18,390 s each on 16 vCPUs (AMD EPYC, Intel Xeon).", "HSE06 single point in VASP, 4 runs (164 atoms): 1,049 to 1,639 s each on 16 vCPUs (AMD EPYC, Intel Xeon)."]}